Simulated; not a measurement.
{"formula": "Ag6VF12", "space_group": "R-3", "property": "surface energy and band edges", "of": {"face": "(0 0 0 1)", "termination": "3 F, with 3 F at 0.43 Å and 3 Ag at 0.85 Å beneath it as cut"}, "method": {"name": "r²SCAN on a slab", "program": "dft", "known_error": "Magnets with a gap are untested, and on ten faces of other crystals ionisation energies were on average 0.8 eV too low in r²SCAN and 0.4 eV off in HSE06, and up to 1.7 and 1.1 too low."}, "notes": ["Those differ slightly, which adds to the error of any difference between the runs, and can by itself fail a check.", "The slab was started in the crystal's magnetic order, and no other was tried at the face.", "The moments are sizes, for each element's outermost atoms, however deep those lie. Each is within a sphere whose radius is about 0.4 of its atom's shortest bond, so a change in that bond at the face changes the value by that alone.", "The cut breaks 13.7 Ag–F (2.48 to 2.55 Å) bonds per nm², for the two new faces together.", "The slab's atoms weren't shaken in DFT, so any distortion that orders the orbitals at the face may have been missed. In our tests with a U on six faces whose ions have a choice of orbitals, shaking lowered two surface energies, by 12 and 23%.", "The slab is bare and stoichiometric. A learned potential (PET-OMat) chose its cut and starting positions, from which r²SCAN relaxed it, with its middle held. A reconstruction may have been missed.", "The remaining notes are on the crystal's structure and ground state.", "r²SCAN can choose the wrong magnetic order, or give one to a crystal that really has none."], "caution": "The crystal's structure or ground state is in some doubt; see the notes after the results.", "values": {"surface_energy_J_per_m2": 0.2, "ionisation_energy_eV": 6.37, "electron_affinity_eV": 6.24, "gap_at_face_eV": 0.14, "tensile_surface_stress_averaged_over_directions_N_per_m": 0.5, "outer_atoms_move_out_from_slab_middle_A": {"F": -0.04}, "moment_within_spheres_of_topmost_atoms_μB": {"V": 0.29}, "their_moment_within_spheres_in_the_crystal_μB": {"V": 0.44}}, "structure": {"cell": {"a": 10.059, "c": 9.726}, "sites": [["Ag", "18f", 0.0363, 0.2471, 0.6485], ["V", "3a", 0, 0, 0], ["F", "18f", 0.0169, 0.2276, 0.3947], ["F", "18f", 0.0501, 0.1683, 0.8949]], "relaxed_in": "r²SCAN", "starting_structure": "a calculated one from the Alexandria database", "slab": {"atoms": 114, "thickness_A": 19.5, "surface_cell": {"a": 10.06, "b": 10.06, "gamma": 60.0}}}, "ground_state": {"method": "r²SCAN", "program": "dft", "energy_above_hull_meV_per_atom": 17, "magnetic_order": "antiferromagnetic"}, "notes_on_the_results": {"notes": ["HSE06 finds no gap in the crystal.", "The remaining notes are on the crystal's structure and ground state.", "Without a U, the gap in r²SCAN of a compound with moments on an open d shell can be several times too narrow."]}, "run_times": {"this_property": ["The learned potential PET-OMat, first guess at the structure, which DFT may not use (38 atoms): 10 s on 4 vCPUs (AMD EPYC).", "The learned potential PET-OMat, screening and relaxations of candidate slabs, 5 runs: from 13 s (at most 96 atoms) to 12 min (at most 180 atoms, 9 faces) on 16 vCPUs, summing to 23 min.", "r²SCAN relaxation in a fixed cell, 8 runs (spin-polarised, cell with vacuum): from 76 s (76 atoms, 9 k-points, 5 steps) to 14 min (152 atoms, 15 k-points, 6 steps) on 16 vCPUs (AMD EPYC), summing to 38 min.", "r²SCAN single point, 10 runs (spin-polarised): from 13 s (38 atoms, 54 k-points) to 27 min (152 atoms, 35 k-points, cell with vacuum) on 16 vCPUs (AMD EPYC), summing to 47 min.", "r²SCAN single point with band energies, 5 runs (spin-polarised): from 8 s (38 atoms, 3×3×3 k-mesh, bands at 1 k-point) to 28 min (152 atoms, 35 k-points, bands at 17 k-points, cell with vacuum) on 16 vCPUs (AMD EPYC), summing to 42 min.", "HSE06 single point with band energies, 2 runs (38 atoms, 3×3×3 k-mesh, spin-polarised): 21 min (bands at 3 k-points) and 2.2 h (bands at 14 k-points) on 32 vCPUs.", "PBEsol+U single point (38 atoms, 9 k-points, spin-polarised): 26 s on 4 vCPUs (AMD EPYC).", "PBEsol+U search for the lowest filling of the orbitals (38 atoms, 9 k-points, spin-polarised, light settings): 4.5 min on 16 vCPUs (AMD EPYC).", "PBEsol+U single point (38 atoms, 9 k-points, spin-polarised): 23 s on 4 vCPUs (AMD EPYC).", "HSE06 single point with band energies, 2 runs (38 atoms, 3×3×3 k-mesh, spin-polarised): 2.9 min (bands at 3 k-points) and 4.5 min (bands at 15 k-points) on 32 vCPUs (AMD EPYC).", "Together these used 127 vCPU-hours.", "These runs were for 3 cuts of its faces together."]}}